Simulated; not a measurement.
{"formula": "La4RuGe", "space_group": "C2/c", "property": "Bader charges", "method": {"name": "r²SCAN, with Bader's analysis of the density", "program": "our DFT code", "known_error": "In our tests on over 100 crystals, our DFT code's and VASP's mean charges of an element differed by 0.01 e in the median, and by about 0.3 e at most, in perchlorates, where our DFT code's match a calculation with all the electrons."}, "notes": ["Sites are numbered by element in the order of the structure's list, and are given only where an element's atoms differ by 0.05 e or more.", "A Bader charge is not an oxidation state: in a salt it's usually smaller, and in an alloy it also counts how the atoms share the space.", "Our own script averages the atoms' charges, and gives any maximum of the density on a bond between two like atoms of a non-metal or metalloid to those atoms.", "Electrons between the atoms, as in an electride, count as an atom's unless the density has a maximum there."], "caution": "The crystal's structure or ground state is in some doubt; see the notes after the results.", "structure": {"cell": {"a": 9.106, "b": 14.188, "c": 6.461, "beta": 121.23}, "sites": [["La", "8f", 0.1205, 0.1856, 0.0816], ["La", "8f", 0.2203, 0.4371, 0.3189], ["Ru", "4e", 0, 0.0063, 0.25], ["Ge", "4e", 0, 0.6247, 0.25]], "relaxed_in": "r²SCAN", "starting_structure": "a calculated one from the Alexandria database"}, "values": {"mean_charges_e": {"La": 0.88, "Ru": -1.63, "Ge": -1.88}, "charges_of_unlike_sites_e": {"La1": 0.83, "La2": 0.93}, "mean_basin_volumes_Å3": {"La": 29.1, "Ru": 26.3, "Ge": 35.5}}, "ground_state": {"method": "r²SCAN", "program": "our DFT code", "energy_above_hull_meV_per_atom": 73, "magnetic_order": "ferromagnetic", "kind_of_order_is_decided_in_this_method": false}, "notes_on_the_results": {"notes": ["The remaining notes are on the crystal's structure and ground state.", "The magnetic order is undecided, since a rougher run with opposed spins, which are slight within the atomic spheres, ended near or below parallel spins and wasn't followed up. DFT often gives a metal weak moments that the real one lacks, so this one's may not be real."]}, "run_times": {"this_property": ["Our DFT code, r²SCAN single point with Bader charges (12 atoms, 240 k-points, spin-polarised): 88 s on 16 vCPUs (AMD EPYC)."]}}